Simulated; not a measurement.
{"formula": "Hf4GaSiC2", "space_group": "P-6m2", "property": "orbital make-up of the electronic states", "method": {"name": "r²SCAN, with Löwdin's projections of the states", "program": "our DFT code", "known_error": "In our tests on 61 crystals, our DFT code and VASP agreed within 0.05 eV on a centre and 1 point on a share nine times in ten, but another choice of orbitals often changes a share by 10 to 60% of itself, and typically moves a centre by 0.1 eV, or by 0.3 for an early metal's d and 0.7 for a metal's p."}, "notes": ["Our DFT code projects the states on free atoms' orbitals, made orthogonal by Löwdin's method, and our own script averages over energy, so counts and shares are approximate.", "A shell's centre is the mean energy of the middle 80% of its filled states, over all its element's atoms, and its marks are the means around their 10% and 90% points. Its count includes its share of the bonds, so a formally empty shell has one too.", "Energies are from the Fermi level, and states are counted down to −17 eV. A shell may have gaps between its marks, so its centre is a mean and needn't be a level. Weight in a distant band can pull a mark far out, and the centre too.", "Densities of states are of both spins, and are converged to about 5%, except beside narrow peaks and in dips. Those at the Fermi level are averaged over about 0.1 eV, so beside a steep edge they take in its tail.", "The rest of the states lies in shells that aren't named, such as most elements' outer s, or in no orbital, as between the atoms. Most metals' empty p shells aren't projected on, so their neighbours' counts and shares take in part of that weight.", "These states are calculated without spin–orbit coupling, which would split Hf 5d."], "values": {"filled_shells": {"Hf 5d": {"electrons_per_atom": 2.9, "centre_eV": null, "lower_mark_eV": null, "upper_mark_eV": -0.7}, "Ga 4s": {"electrons_per_atom": 1.2, "centre_eV": -6.02, "lower_mark_eV": -8.3, "upper_mark_eV": -2.9}, "Ga 4p": {"electrons_per_atom": 2.2, "centre_eV": -2.29, "lower_mark_eV": -6.6, "upper_mark_eV": -0.8}, "Si 3p": {"electrons_per_atom": 2.8, "centre_eV": -3.0, "lower_mark_eV": -6.4, "upper_mark_eV": -1.4}, "C 2p": {"electrons_per_atom": 3.3, "centre_eV": -3.6, "lower_mark_eV": -5.3, "upper_mark_eV": -2.4}}, "states_at_the_fermi_level_per_eV_per_atom": 0.32, "mean_states_per_eV_per_atom_in_ranges_from_the_fermi_level": {"−1.5 to 0 eV": 0.4, "−0.3 to 0 eV": 0.3, "0 to 0.3 eV": 0.35, "0 to 1.5 eV": 0.35}, "shares_at_the_fermi_level_percent": {"Hf 5d": 76, "Si 3p": 7, "Ga 4p": 6, "C 2p": 3, "Ga 4s": 1, "the rest": 5}, "states_at_the_fermi_level_per_eV_per_atom_of_its_element": {"Hf 5d": 0.48, "Ga 4s": 0.019, "Ga 4p": 0.16, "Si 3p": 0.19, "C 2p": 0.044}}, "structure": {"cell": {"a": 3.277, "c": 13.609}, "sites": [["Hf", "2g", 0, 0, 0.3477], ["Hf", "2h", "1/3", "2/3", 0.1632], ["Ga", "1a", 0, 0, 0], ["Si", "1d", "1/3", "2/3", 0.5], ["C", "2i", "2/3", "1/3", 0.2543]], "relaxed_in": "r²SCAN", "starting_structure": "a calculated one from the Open Quantum Materials Database"}, "ground_state": {"method": "r²SCAN", "program": "our DFT code", "energy_above_hull_meV_per_atom": 85, "magnetic_order": "none"}, "notes_on_the_results": {"notes": ["Part of Hf 5d lies far down, among the s bands, which pull its lower mark down to −8.5 eV, and can pull its centre too, which comes out at −3.10 eV, so neither is given as a value.", "Within 1.5 eV of the Fermi level the density of states, per eV and atom and averaged over about 0.1 eV, is highest (0.95) at −1.45 eV. It stays above half of that from −1.73 to −1.27 eV, which reaches beyond those 1.5 eV. Within 1.5 eV of the Fermi level it is lowest (0.23) at +0.50 eV."]}, "run_times": {"this_property": ["Our DFT code, r²SCAN single point with density of states (8 atoms, 432 k-points, 2,645-point k-mesh for the density of states): 66 s on 4 vCPUs (AMD EPYC)."]}}